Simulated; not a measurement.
{"formula": "Ba5Bi2O10", "space_group": "Cc", "property": "lattice thermal conductivity", "of": {"temperature_K": 300}, "method": {"name": "the phonons' Boltzmann equation with three-phonon, four-phonon and isotope scattering, and wave-like tunnelling between branches, on forces from r²SCAN", "program": "The DFT code, phono3py 4.13 and FourPhonon 1.3, with our own scripts for the force constants", "known_error": "In our test of r²SCAN near 300 K on 7 crystals with such strongly damped phonons, it was typically a factor of 1.4 from the measured value, and mostly too low."}, "notes": ["The crystal is taken as perfectly ordered, and any mixing of its elements on one kind of site, as in a solid solution, would usually lower the conductivity, and greatly if their masses differ widely.", "The conductivity is a mean over directions, for the perfect lattice as it is at 0 K, whether or not that survives to this temperature.", "The force constants were fitted to the forces in 142 randomly displaced supercells, with Born charges found by perturbation theory with r²SCAN.", "The strongest bonds set the cubic forces' share, which says little of a loosely held atom.", "The carriers' medians are weighted by the heat that each mode carries, and that of the free path needn't be the product of the other two. These medians follow whichever modes still carry the heat, so more scattering can raise them.", "Branches are counted from the lowest at each wavevector.", "The phonons' mesh has 126 wavevectors, and a listed mode's share of the heat is that of all its equivalent wavevectors together. The modes nearest Γ also stand for the longer waves that the mesh misses, so their shares, and those of the lowest frequencies, depend on the mesh. The four-phonon rates are sampled at random, so the lifetime and share of a mode that is scattered mostly that way can be far off.", "Tunnelling between branches is in the conductivity, and is left out of the shares of the heat and of the medians.", "An element's sites are numbered in the order in which the structure lists them.", "Wavevectors q are in the reciprocal axes of the conventional cell.", "The vibrations are calculated without spin–orbit coupling, which can shift them with such heavy atoms.", "The remaining notes are on the crystal's structure and ground state.", "The gap in r²SCAN is typically 20 to 30% too narrow, by our tests."], "caution": "Some of these results are doubtful; see the notes after them.", "structure": {"cell": {"a": 6.254, "b": 10.869, "c": 18.474, "beta": 88.55}, "sites": [["Ba", "4a", 0, 0.0088, 0], ["Ba", "4a", 0.0223, 0.0145, 0.7442], ["Ba", "4a", 0.0226, 0.3175, 0.8951], ["Ba", "4a", 0.0475, 0.3409, 0.3507], ["Ba", "4a", 0.505, 0.1685, 0.6235], ["Bi", "4a", 0.0241, 0.3473, 0.7042], ["Bi", "4a", 0.4951, 0.1716, 0.0416], ["O", "4a", 0.0899, 0.4811, 0.2439], ["O", "4a", 0.182, 0.2136, 0.4779], ["O", "4a", 0.2532, 0.3829, 0.6112], ["O", "4a", 0.2119, 0.2353, 0.0032], ["O", "4a", 0.2562, 0.2541, 0.7586], ["O", "4a", 0.2699, 0.1843, 0.2745], ["O", "4a", 0.3157, 0.067, 0.1256], ["O", "4a", 0.4463, 0.4184, 0.3729], ["O", "4a", 0.5182, 0.0174, 0.9781], ["O", "4a", 0.4655, 0.3077, 0.132]], "relaxed_in": "r²SCAN", "starting_structure": "a guess, made by putting other elements into another crystal's structure, and relaxing or resizing it with learned potentials"}, "values": {"conductivity_W_per_m_K": 0.75, "conductivity_by_axis_W_per_m_K": {"a": 0.74, "b": 0.7, "c": 0.81}, "isotopically_pure_conductivity_W_per_m_K": 0.75, "conductivity_in_100_nm_grains_W_per_m_K": 0.7, "conductivity_by_axis_within_one_100_nm_grain_W_per_m_K": {"a": 0.68, "b": 0.67, "c": 0.76}, "frequency_below_which_heat_is_carried_in_100_nm_grains_cm-1": {"50%": 34, "90%": 379}, "percent_of_heat_by_the_lowest_three_branches_in_100_nm_grains": 46, "lattice_thermal_diffusivity_mm2_per_s": 0.39, "isochoric_heat_capacity_MJ_per_m3_K": 1.94, "heat_carriers": {"median_free_path_nm": 8.9, "median_speed_km_per_s": 1.6, "median_lifetime_ps": 4.7, "percent_of_heat_capacity_that_carries_half_the_heat": 0.54}, "frequency_below_which_heat_is_carried_cm-1": {"50%": 28, "90%": 346}, "percent_of_heat_by_frequency_cm-1": {"0 to 50": 69, "50 to 100": 11, "100 to 150": 3, "150 to 200": 2, "200 to 250": 1, "250 to 300": 2, "300 to 350": 2, "350 to 400": 2, "400 to 450": 2, "450 to 500": 2, "over 500": 4}, "percent_of_heat_by_branch": {"1": 18, "2": 23, "3": 10, "4": 7, "5": 9, "6": 2, "7 to 102": 32}, "modes_that_carry_the_most_heat": [{"branch": 3, "at": "q = (1/7, 0, 0)", "equivalent_wavevectors": 2, "frequency_cm-1": 25, "speed_km_per_s": 3.0, "lifetime_ps": 12, "percent_of_heat": 5.5}, {"branch": 5, "at": "q = (0, 0, 1/3)", "equivalent_wavevectors": 2, "frequency_cm-1": 28, "speed_km_per_s": 4.1, "lifetime_ps": 5.8, "percent_of_heat": 3.7}, {"branch": 2, "at": "q = (1/7, 0, 0)", "equivalent_wavevectors": 2, "frequency_cm-1": 15, "speed_km_per_s": 1.9, "lifetime_ps": 18, "percent_of_heat": 3.3}, {"branch": 2, "at": "q = (0, 0, 1/3)", "equivalent_wavevectors": 2, "frequency_cm-1": 11, "speed_km_per_s": 1.8, "lifetime_ps": 25, "percent_of_heat": 3.2}, {"branch": 2, "at": "q = (1/7, 1/3, 0)", "equivalent_wavevectors": 4, "frequency_cm-1": 24, "speed_km_per_s": 1.7, "lifetime_ps": 9.8, "percent_of_heat": 3.0}, {"branch": 1, "at": "q = (1/7, 0, 0)", "equivalent_wavevectors": 2, "frequency_cm-1": 13, "speed_km_per_s": 1.7, "lifetime_ps": 17, "percent_of_heat": 2.7}, {"branch": 1, "at": "q = (0, 0, 1/3)", "equivalent_wavevectors": 2, "frequency_cm-1": 11, "speed_km_per_s": 1.7, "lifetime_ps": 22, "percent_of_heat": 2.5}, {"branch": 2, "at": "q = (1/7, 0, 1/3)", "equivalent_wavevectors": 2, "frequency_cm-1": 21, "speed_km_per_s": 1.9, "lifetime_ps": 15, "percent_of_heat": 2.5}], "heat_capacity_weighted_anharmonic_linewidth_percent_of_frequency": 6.2, "cubic_forces_at_classical_thermal_displacements_percent_of_harmonic": 18, "four_phonon_percent_of_heat_carrying_phonons_scattering": 19, "tunnelling_percent_of_conductivity": 53}, "ground_state": {"method": "r²SCAN", "program": "dft", "energy_above_hull_meV_per_atom": 5, "magnetic_order": "none"}, "notes_on_the_results": {"notes": ["The conductivity would be 14% higher without four-phonon scattering, and unchanged in the relaxation-time approximation.", "Our own correction for the longest sound waves, which phono3py's mesh samples poorly, gives 8% of the conductivity.", "The grains' walls are taken to scatter every phonon. The conductivity in grains includes 0.39 W/(m K) of tunnelling, which was calculated again with the walls' scattering added to the modes' widths. The values by axis within one grain include tunnelling.", "Tunnelling isn't calculated again for the mean values without four-phonon scattering and with one isotope of each element, but is held at 0.39 W/(m K).", "By the fitted force constants, the lowest optical mode at Γ is 28 cm⁻¹, moving the atoms mostly along b, with 48% of its kinetic energy on Ba (16% on Ba4 and 13% on Ba2), 32% on Bi (31% on Bi1) and 20% on O; and the lowest mode of the waves that double the cell, at q = (0, 0, 1/2), is 15 cm⁻¹, with 53% of its kinetic energy on Ba (12% on Ba4 and 11% on Ba2), 32% on Bi (17% on Bi1 and 15% on Bi2) and 14% on O. Under 40 cm⁻¹ the fit can be off by tens of cm⁻¹, and can hide a weak instability. A mode can be low because its atoms are heavy, so these shares needn't show which atom is held most loosely.", "At 300 K its phonons are strongly damped. Heat then also shifts their frequencies, which is left out, and can change the value by a third or more.", "A separate calculation of its harmonic spectrum, by frozen waves, found no imaginary mode at its own wavevectors.", "The remaining notes are on the crystal's structure and ground state.", "The crystal's relaxation moved far from the starting structure."]}, "run_times": {"this_property": ["Drawing of randomly displaced supercells: 7 s on 4 vCPUs (Intel Xeon).", "r²SCAN single point, 146 runs: from 10 s (102 atoms, 3 k-points) to 2.4 min (170 atoms, 12 k-points) on 16 vCPUs, summing to 73 min.", "r²SCAN DFPT permittivity and Born charges with their ground state (34 atoms, 30 k-points, further k-points of its own for the field's response): 73 s on 16 vCPUs (AMD EPYC).", "phono3py and FourPhonon, phonon Boltzmann transport with three-phonon scattering and randomly sampled four-phonon processes, after a fit of force constants to given forces (34 atoms, 126 three-phonon q-points): 34 min on 32 vCPUs (AMD EPYC).", "Together these used 38 vCPU-hours."]}}